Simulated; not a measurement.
{"material": "amorphous Ba₂Ta₂O₇ on GaN", "family": "amorphous insulators on GaN and silicon carbide", "design": {"channel": "GaN", "host": "Ba", "guest": "Ta", "share": 0.5, "nitrogen": 0}, "what": "one cell of amorphous Ba₂Ta₂O₇", "formula": "Ba18Ta18O63", "method": "Quenched from the melt with the learned potential PET-MAD, which also gave the vibrations, and relaxed with its cell in r²SCAN (our DFT code). The gap with vibrations is from one snapshot, so its difference from the gap at rest is noisy. A gap is at Γ. It passes over one filled level for every 20 anions, and up to as many empty ones that are spread over fewer than ten atoms. The optical permittivity is from r²SCAN in VASP.", "check_against_measurements": {"summary": "Barriers for holes were compared with 18 photoemission values from three groups, mostly of simple oxides on GaN. A change of insulator within one group's values was 0.63 eV off, against 1.03 eV for predicting no change, but among the metal oxides alone it was hardly better than predicting no change. Barriers for electrons failed the same check (1.6 eV off, no better than no change), and oxynitrides, the interface's own dipole and the other properties are unchecked.", "properties": {"barrier for holes": {"bar": "missed, with an error in a change of 0.63 eV, where 0.5 was allowed and predicting no change gives 1.03", "least_change_taken_as_resolved": "0.65 eV"}}, "failed": {"barrier for electrons": "an error in a change of 1.63 eV, against a bar of 0.50 and 1.60 for predicting no change"}}, "known_limit": "Against 12 measured cases on GaN and SiC, ten of this method's conduction edges were within about 0.8 eV, as often high as low. MgO's was about 3 eV too low, and that of an oxide of Al and Ti 1.5 eV too high. So a change in the barrier for electrons between insulators was no better than predicting none.", "caveats": ["By our own rule, a cell is partly crystallised if its cations' strongest Bragg peak is over half a perfect crystal's. Glassy ones have 0.15 to 0.4 of it, and some lie between.", "The hybrid's gaps of these glasses can miss those of real films by about 2 eV either way. Silica's is 9.9 eV against a measured 8.9 (Afanas'ev and Stesmans, 2000), and MgO's barriers on GaN are 2.3 eV for holes and 0.1 for electrons, against a measured 1.2 and 2.8 (Supardan and colleagues, 2019)."], "quench_ps": 14.1, "partly_crystallised": false, "density_g_cm3": 5.999, "optical_permittivity_zz": 3.255, "gap_ev": {"r2scan": 4.319, "hse06": 5.367, "dielectric_dependent_pbe0": 6.644, "dielectric_dependent_pbe0_with_vibrations": 6.611}, "cations": {"Ba": {"anions_around": 6.667, "median_bond_angstrom": 2.742}, "Ta": {"anions_around": 5.222, "median_bond_angstrom": 1.942}}, "largest_force_left_ev_angstrom": 0.051, "structure_from_learned_potential": {"lattice_angstrom": [[12.42, 0.0, 0.0], [0.0, 12.42, 0.0], [0.0, 0.0, 12.42]], "sites_fractional": [["Ba", 0.8019, 0.3925, 0.9263], ["O", 0.1461, 0.2033, 0.9861], ["O", 0.9437, 0.6001, 0.4184], ["Ta", 0.3315, 0.7378, 0.9306], ["Ba", 0.2816, 0.0632, 0.8928], ["Ta", 0.7104, 0.3867, 0.6523], ["Ta", 0.066, 0.9152, 0.7373], ["Ba", 0.8915, 0.9639, 0.3164], ["O", 0.6221, 0.5244, 0.9631], ["O", 0.689, 0.7375, 0.8402], ["O", 0.0366, 0.019, 0.6391], ["Ta", 0.1475, 0.0329, 0.2742], ["O", 0.2634, 0.9599, 0.2157], ["O", 0.4787, 0.1394, 0.8709], ["O", 0.2419, 0.3612, 0.3486], ["Ta", 0.4957, 0.9285, 0.433], ["Ta", 0.2277, 0.7264, 0.7041], ["O", 0.3258, 0.873, 0.9951], ["Ba", 0.8953, 0.1729, 0.5611], ["Ta", 0.0508, 0.2336, 0.8621], ["O", 0.5061, 0.0461, 0.3286], ["O", 0.013, 0.137, 0.3618], ["O", 0.1887, 0.7481, 0.8717], ["O", 0.7729, 0.986, 0.6157], ["Ta", 0.0851, 0.2872, 0.1108], ["Ba", 0.675, 0.3879, 0.3498], ["O", 0.4901, 0.7183, 0.9921], ["O", 0.3588, 0.2675, 0.6353], ["Ta", 0.8815, 0.6695, 0.0784], ["Ba", 0.0753, 0.5384, 0.2553], ["Ba", 0.4372, 0.494, 0.0807], ["O", 0.5662, 0.4565, 0.6257], ["O", 0.6088, 0.2257, 0.2342], ["O", 0.4843, 0.0766, 0.0929], ["Ba", 0.6582, 0.1042, 0.7599], ["Ba", 0.8988, 0.6467, 0.6534], ["O", 0.2909, 0.6219, 0.0147], ["Ba", 0.4706, 0.8886, 0.1482], ["O", 0.373, 0.4742, 0.5326], ["O", 0.9213, 0.8385, 0.7718], ["Ba", 0.2501, 0.7939, 0.4046], ["O", 0.7592, 0.1481, 0.3886], ["O", 0.0775, 0.9754, 0.8743], ["O", 0.0318, 0.3363, 0.2573], ["O", 0.8932, 0.8459, 0.0148], ["Ta", 0.6554, 0.0986, 0.2958], ["Ta", 0.6304, 0.6707, 0.9617], ["O", 0.7479, 0.9507, 0.8857], ["O", 0.2594, 0.5873, 0.3499], ["O", 0.0327, 0.6725, 0.092], ["O", 0.2216, 0.1377, 0.3843], ["O", 0.0841, 0.769, 0.6595], ["Ta", 0.832, 0.6796, 0.3659], ["O", 0.7205, 0.7424, 0.6147], ["O", 0.0819, 0.2922, 0.507], ["Ta", 0.7152, 0.8736, 0.5424], ["Ba", 0.5169, 0.6652, 0.6301], ["O", 0.6788, 0.2045, 0.9757], ["O", 0.7273, 0.0235, 0.191], ["O", 0.2214, 0.9061, 0.7211], ["O", 0.0998, 0.9305, 0.3713], ["O", 0.0361, 0.0134, 0.1713], ["O", 0.8616, 0.5289, 0.1108], ["O", 0.1546, 0.1968, 0.7608], ["O", 0.1861, 0.5839, 0.7257], ["O", 0.6642, 0.9431, 0.4054], ["Ta", 0.8221, 0.8238, 0.8831], ["O", 0.9268, 0.1605, 0.8359], ["Ba", 0.3886, 0.2074, 0.2512], ["Ba", 0.8518, 0.0755, 0.0226], ["O", 0.7146, 0.7185, 0.0727], ["Ba", 0.1013, 0.5571, 0.9255], ["O", 0.1456, 0.4185, 0.0839], ["Ba", 0.1904, 0.3886, 0.6569], ["O", 0.7882, 0.3696, 0.5282], ["O", 0.4595, 0.8139, 0.3499], ["O", 0.4525, 0.4751, 0.2817], ["Ta", 0.5315, 0.1849, 0.0025], ["O", 0.7116, 0.598, 0.3688], ["O", 0.7722, 0.5005, 0.7267], ["Ta", 0.4729, 0.3365, 0.5707], ["O", 0.5947, 0.2547, 0.6074], ["O", 0.8703, 0.7342, 0.2304], ["O", 0.7563, 0.2819, 0.7473], ["O", 0.8322, 0.8083, 0.4499], ["O", 0.8732, 0.6583, 0.9225], ["O", 0.0324, 0.379, 0.8296], ["O", 0.4493, 0.3003, 0.0494], ["Ba", 0.1072, 0.8643, 0.0501], ["O", 0.1689, 0.1912, 0.2022], ["O", 0.559, 0.8762, 0.5685], ["Ba", 0.235, 0.0883, 0.5854], ["O", 0.9554, 0.2733, 0.0343], ["O", 0.3109, 0.721, 0.582], ["Ta", 0.3431, 0.4689, 0.3824], ["O", 0.3797, 0.7174, 0.7868], ["O", 0.4687, 0.3164, 0.4233], ["Ta", 0.1108, 0.2514, 0.3667], ["O", 0.3647, 0.9628, 0.4896]]}, "structure_after_r2scan": {"lattice_angstrom": [[11.946, -0.086, -0.045], [-0.086, 12.675, -0.068], [-0.045, -0.068, 12.316]], "sites_fractional": [["Ba", 0.7922, 0.3784, 0.9222], ["O", 0.1467, 0.2185, 0.9443], ["O", 0.9627, 0.6199, 0.4235], ["Ta", 0.3427, 0.7286, 0.9428], ["Ba", 0.2918, 0.0568, 0.942], ["Ta", 0.7074, 0.4068, 0.6283], ["Ta", 0.0932, 0.909, 0.7712], ["Ba", 0.8869, 0.9644, 0.3375], ["O", 0.5977, 0.4865, 0.974], ["O", 0.6764, 0.711, 0.8625], ["O", 0.0279, 0.9932, 0.6743], ["Ta", 0.1445, 0.0385, 0.2709], ["O", 0.2621, 0.9805, 0.1984], ["O", 0.4975, 0.1135, 0.8943], ["O", 0.244, 0.3671, 0.3109], ["Ta", 0.5098, 0.9271, 0.4349], ["Ta", 0.2424, 0.7012, 0.7067], ["O", 0.3519, 0.8603, 0.0074], ["Ba", 0.8859, 0.2016, 0.5411], ["Ta", 0.0331, 0.2453, 0.8323], ["O", 0.5272, 0.053, 0.3436], ["O", 0.0068, 0.146, 0.3466], ["O", 0.1993, 0.7628, 0.8582], ["O", 0.7785, 0.0123, 0.5951], ["Ta", 0.0932, 0.2912, 0.0825], ["Ba", 0.6706, 0.4223, 0.3131], ["O", 0.4873, 0.6786, 0.9973], ["O", 0.3475, 0.2637, 0.6157], ["Ta", 0.8498, 0.6885, 0.1151], ["Ba", 0.0694, 0.5337, 0.2563], ["Ba", 0.3931, 0.4688, 0.0616], ["O", 0.5506, 0.4563, 0.6233], ["O", 0.6258, 0.2362, 0.1979], ["O", 0.5222, 0.0641, 0.1188], ["Ba", 0.6742, 0.1245, 0.7611], ["Ba", 0.9328, 0.6607, 0.6307], ["O", 0.2588, 0.6373, 0.0255], ["Ba", 0.5348, 0.8617, 0.1453], ["O", 0.3595, 0.4624, 0.5172], ["O", 0.9541, 0.7924, 0.806], ["Ba", 0.2546, 0.79, 0.4235], ["O", 0.7588, 0.1469, 0.3719], ["O", 0.0679, 0.9642, 0.9138], ["O", 0.0279, 0.338, 0.2259], ["O", 0.8402, 0.7993, 0.0038], ["Ta", 0.6583, 0.1093, 0.2669], ["Ta", 0.6422, 0.6253, 0.9854], ["O", 0.7648, 0.9512, 0.858], ["O", 0.2608, 0.5875, 0.3445], ["O", 0.0051, 0.6693, 0.1033], ["O", 0.2185, 0.1536, 0.3727], ["O", 0.1319, 0.7929, 0.6512], ["Ta", 0.8315, 0.6726, 0.3666], ["O", 0.7594, 0.7944, 0.6862], ["O", 0.0633, 0.3281, 0.4665], ["Ta", 0.7332, 0.881, 0.5551], ["Ba", 0.5562, 0.6624, 0.6569], ["O", 0.6951, 0.2043, 0.9707], ["O", 0.7391, 0.0159, 0.1831], ["O", 0.2381, 0.9663, 0.7619], ["O", 0.1175, 0.9446, 0.3822], ["O", 0.027, 0.9957, 0.1751], ["O", 0.8391, 0.5781, 0.2351], ["O", 0.098, 0.222, 0.6992], ["O", 0.1552, 0.5799, 0.7166], ["O", 0.6796, 0.9199, 0.4099], ["Ta", 0.8031, 0.8153, 0.845], ["O", 0.9022, 0.17, 0.8292], ["Ba", 0.3883, 0.1953, 0.2517], ["Ba", 0.8781, 0.0601, 0.0141], ["O", 0.6716, 0.6897, 0.1214], ["Ba", 0.0725, 0.5691, 0.9231], ["O", 0.1571, 0.4231, 0.0598], ["Ba", 0.1796, 0.3965, 0.6281], ["O", 0.7772, 0.3822, 0.4982], ["O", 0.4603, 0.8243, 0.3419], ["O", 0.4607, 0.4875, 0.2614], ["Ta", 0.5504, 0.1746, 0.022], ["O", 0.7072, 0.6128, 0.4249], ["O", 0.7621, 0.5347, 0.684], ["Ta", 0.4662, 0.335, 0.555], ["O", 0.5952, 0.2623, 0.596], ["O", 0.8454, 0.7783, 0.2467], ["O", 0.7683, 0.3126, 0.725], ["O", 0.8434, 0.7957, 0.4772], ["O", 0.8064, 0.5841, 0.9996], ["O", 0.0107, 0.3901, 0.8256], ["O", 0.4368, 0.271, 0.0518], ["Ba", 0.1194, 0.8455, 0.0687], ["O", 0.1643, 0.1885, 0.1743], ["O", 0.5722, 0.8623, 0.5725], ["Ba", 0.2195, 0.0779, 0.5836], ["O", 0.9525, 0.2754, 0.0224], ["O", 0.3337, 0.6963, 0.5872], ["Ta", 0.3475, 0.4694, 0.3633], ["O", 0.3844, 0.6843, 0.7967], ["O", 0.471, 0.3266, 0.4029], ["Ta", 0.1045, 0.2619, 0.3405], ["O", 0.3768, 0.9603, 0.4998]]}, "run_times": ["r²SCAN and HSE06 on the channel's crystal in our DFT code (4 atoms): 11 s on 16 vCPUs (Intel Xeon).", "melt, quench and vibrations of the glass with PET-MAD, 6 runs (99 atoms): 1,516 to 2,154 s each on 4 vCPUs (AMD EPYC).", "r²SCAN relaxation of the glass in our DFT code, 6 runs (99 atoms): 281 to 821 s each on 16 vCPUs (AMD EPYC, Intel Xeon).", "levels of the glass in our DFT code, once with HSE06 and twice with dielectric-dependent PBE0, 6 runs (99 atoms): 267 to 786 s each on 16 vCPUs (AMD EPYC, Intel Xeon).", "melt and quench of the insulator on the channel with PET-MAD, 10 runs (276 atoms): 666 to 1,344 s each on 16 vCPUs (AMD EPYC, Intel Xeon).", "r²SCAN relaxation of the stack in our DFT code, 10 runs (366 atoms): 600 to 1,036 s each on 16 vCPUs (AMD EPYC, Intel Xeon)."]}